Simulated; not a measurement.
{"formula": "Sr2CaSbO6", "space_group": "C2/m", "property": "electric field gradients and quadrupole couplings", "method": {"name": "r²SCAN", "program": "dft", "known_error": "In our tests on 74 crystals, none a known magnet or with a U, 83 quadrupole couplings lay typically 10% from the measured ones, but small ones can be far off, and in four salts with nearly degenerate d orbitals Fe's Mössbauer splittings were mostly 1.6 to 3 times too large."}, "notes": ["The gradients are for atoms at rest. Vzz is the tensor's principal value of largest size. A coupling is the size of eQVzz/h, for the isotope's tabulated quadrupole moment Q (Stone, IAEA, INDC(NDS)-0833, 2021). A site's number counts its element's sites in the structure's order.", "Spin–orbit coupling is left out, which can move the gradients at and beside Sb. In our tests it moved some heavy elements' by next to nothing, and Bi's in Bi₂Se₃ by over half.", "The gradients are those of the magnetic state, whose order, uneven filling of the orbitals or slight distortion can give a site a gradient or an asymmetry that the structure's symmetry forbids. Where it makes a site's atoms differ, the largest is given. An NQR line leaves out the hyperfine field of that order, which would split it.", "The remaining notes are on the crystal's structure and ground state.", "r²SCAN can give a metal moments that are too large, or that the real one lacks, and can choose the wrong order."], "caution": "Some of these results are doubtful; see the notes after them.", "structure": {"cell": {"a": 10.11, "b": 5.859, "c": 5.907, "beta": 124.85}, "sites": [["Sr", "4i", 0.2464, 0, 0.7328], ["Ca", "2a", 0, 0, 0], ["Sb", "2d", 0, 0.5, 0.5], ["O", "4i", 0.271, 0, 0.1806], ["O", "8j", 0.0508, 0.2639, 0.3218]], "relaxed_in": "r²SCAN", "starting_structure": "a calculated one from the Open Quantum Materials Database"}, "values": {"sites": {"Sr": {"Vzz_1e21_V_per_m2": -4.2, "asymmetry": 0.47, "isotope": "87Sr", "quadrupole_coupling_size_MHz": 31.0, "highest_NQR_line_MHz": 5.07}, "Ca": {"Vzz_1e21_V_per_m2": -1.11, "asymmetry": 0.35, "isotope": "43Ca", "quadrupole_coupling_size_MHz": 1.09, "highest_NQR_line_MHz": 0.231}, "Sb": {"Vzz_1e21_V_per_m2": -1.09, "asymmetry": 0.56, "Vzz_axis": "at 47° to its shortest bond (to O)", "isotope": "121Sb", "quadrupole_coupling_size_MHz": 14.3, "highest_NQR_line_MHz": 4.07}, "O1": {"Vzz_1e21_V_per_m2": 4.03, "asymmetry": 0.8, "isotope": "17O", "quadrupole_coupling_size_MHz": 2.49, "highest_NQR_line_MHz": 0.682}, "O2": {"Vzz_1e21_V_per_m2": 4.36, "asymmetry": 0.34, "isotope": "17O", "quadrupole_coupling_size_MHz": 2.7, "highest_NQR_line_MHz": 0.792}}}, "ground_state": {"method": "r²SCAN", "program": "dft", "energy_above_hull_meV_per_atom": 55, "magnetic_order": "ferromagnetic"}, "notes_on_the_results": {"notes": ["By Löwdin's projections, Sb's p orbital along the axis of Vzz holds 0.59 electrons, and the two across it 0.59 each on average. These counts move charge from anions to cations, so they compare only between sites with like neighbours, and to about 0.03 electron. In our tests an imbalance of under 0.2 electron followed the gradient poorly.", "At Sr, Ca, O1 and O2, a coarser mesh of k-points may change the gradient by up to a quarter, or by 0.04 × 10²¹ V/m² where it is small.", "The remaining notes are on the crystal's structure and ground state.", "Another structure of this formula, one from the Materials Project in space group P2_1/c, lies 10 meV per atom below the crystal.", "The crystal's carriers and moments are those of holes in its anions' p bands. A functional without exact exchange spreads such holes too far, and so can a hybrid on the same symmetric structure. A real crystal would probably trap them, on single anions or in bonds between two, and not be a magnetic metal."]}, "run_times": {"this_property": ["r²SCAN single point with electric field gradients, 2 runs (10 atoms, spin-polarised): 71 s (11×11×11 k-mesh) and 4.1 min (14×14×14 k-mesh) on 16 vCPUs (Intel Xeon).", "r²SCAN single point (10 atoms, 576 k-points, spin-polarised): 49 s on 16 vCPUs (Intel Xeon).", "Together these used 98 vCPU-minutes."]}}